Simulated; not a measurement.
{"formula": "BaSr3Pd2", "space_group": "C2/m", "property": "Bader charges", "method": {"name": "r²SCAN+rVV10, with Bader's analysis of the density", "program": "our DFT code", "known_error": "In our tests on over 100 crystals, our DFT code's and VASP's mean charges of an element differed by 0.01 e in the median, and by about 0.3 e at most, in perchlorates, where our DFT code's match a calculation with all the electrons."}, "notes": ["Sites are numbered by element in the order of the structure's list, and are given only where an element's atoms differ by 0.05 e or more.", "A Bader charge is not an oxidation state: in a salt it's usually smaller, and in an alloy it also counts how the atoms share the space.", "Our own script averages the atoms' charges, and gives any maximum of the density on a bond between two like atoms of a non-metal or metalloid to those atoms.", "Electrons between the atoms, as in an electride, count as an atom's unless the density has a maximum there."], "values": {"mean_charges_e": {"Ba": 0.89, "Sr": 0.76, "Pd": -1.59}, "charges_of_unlike_sites_e": {"Sr1": 1.01, "Sr2": 0.61, "Sr3": 0.66, "Pd1": -1.65, "Pd2": -1.53}, "mean_basin_volumes_Å3": {"Ba": 37.1, "Sr": 37.9, "Pd": 37.6}}, "structure": {"cell": {"a": 18.367, "b": 4.506, "c": 12.97, "beta": 122.59}, "sites": [["Ba", "4i", 0.1586, 0, 0.2498], ["Sr", "4i", 0.1624, 0, 0.7554], ["Sr", "4i", 0.4031, 0, 0.0569], ["Sr", "4i", 0.404, 0, 0.5489], ["Pd", "4i", 0.2322, 0, 0.0533], ["Pd", "4i", 0.233, 0, 0.557]], "relaxed_in": "r²SCAN+rVV10", "starting_structure": "a calculated one from the Alexandria database"}, "ground_state": {"method": "r²SCAN+rVV10", "program": "our DFT code", "energy_above_hull_meV_per_atom": 22, "magnetic_order": "none"}, "run_times": {"this_property": ["Our DFT code, r²SCAN+rVV10 single point with Bader charges (12 atoms, 216 k-points): 21 s on 16 vCPUs (AMD EPYC)."]}}